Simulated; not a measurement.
{"formula": "Zn(HSeO3)2·4H2O", "space_group": "C2/c", "property": "band gap", "method": {"name": "HSE06, without phonons or spin–orbit coupling, but for the values that name the coupling", "program": "dft"}, "notes": ["HSE06's band edges were sought on its k-mesh, at points where the ground state's bands lie at or near their edges, and where its own levels pointed to a narrower gap. So a place that symmetry doesn't fix is usually taken from those bands, and is only rough.", "Coordinates of k are in the reciprocal axes of the conventional cell."], "structure": {"cell": {"a": 14.591, "b": 7.402, "c": 10.988, "beta": 127.15}, "sites": [["Zn", "4e", 0, 0.032, 0.25], ["H", "8f", 0.0598, 0.3814, 0.334], ["H", "8f", 0.0621, 0.3179, 0.8328], ["H", "8f", 0.1754, 0.4319, 0.0641], ["H", "8f", 0.1796, 0.2306, 0.2262], ["H", "8f", 0.231, 0.4872, 0.9832], ["Se", "8f", 0.1373, 0.1327, 0.6111], ["O", "4e", 0, 0.3046, 0.25], ["O", "4e", 0, 0.7586, 0.25], ["O", "8f", 0.1118, 0.0414, 0.1852], ["O", "8f", 0.1424, 0.0331, 0.4783], ["O", "8f", 0.1567, 0.4679, 0.9657], ["O", "8f", 0.2116, 0.356, 0.2396]], "relaxed_in": "r²SCAN+rVV10", "starting_structure": "a guess, made by putting other elements into another crystal's structure, and relaxing or resizing it with learned potentials"}, "values": {"band_gap_eV": 6.42, "gap_type": "indirect", "valence_top_at": "zone-boundary point k = (1, 0, 0)", "conduction_bottom_at": "near k = (0, 0.4, 0)", "least_direct_gap_eV": 6.47, "least_direct_gap_at": "near k = (0, 0.5, 0)", "band_gap_with_spin_orbit_eV": 6.41}, "ground_state": {"method": "r²SCAN+rVV10", "program": "dft", "energy_above_hull_meV_per_atom": 2, "band_gap_eV": 5.1, "magnetic_order": "none"}, "notes_on_the_results": {"notes": ["The gap with spin–orbit coupling is HSE06's, less the 0.01 eV that the coupling takes from the gap in r²SCAN on this structure."], "on_the_method": {"known_error": "In our tests on 19 crystals other than halides to which it gave over 6 eV, HSE06 missed the measured gap, mostly an edge of absorption, by 0.65 eV on average, and was usually too narrow."}}, "run_times": {"this_property": ["HSE06 single point with band energies (46 atoms, 16 k-points, bands at 6 k-points): 38 s on 16 vCPUs (Intel Xeon).", "r²SCAN single point, 2 runs (46 atoms): 10 s (24 k-points) and 26 s (96 k-points) on 16 vCPUs (Intel Xeon).", "r²SCAN single point with band energies, 2 runs (46 atoms, 24 k-points): 11 s (bands at 24 k-points) and 29 s (bands at 66 k-points) on 16 vCPUs (Intel Xeon).", "r²SCAN+SOC single point with band energies (46 atoms, 24 k-points, with a search for the band edges over many further k-points): 25 s on 16 vCPUs (Intel Xeon).", "Together these used 37 vCPU-minutes.", "Of these, the runs added for a study of the band edges with spin–orbit coupling (methods run: r²SCAN, r²SCAN+SOC) used 27 vCPU-minutes.", "A calculation may also rest on runs that weren't added for it."]}}